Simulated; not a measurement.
{"formula": "Ta2Te3", "space_group": "C2/m", "property": "phonon-limited electrical resistivity", "method": {"name": "Harmonic phonons and their coupling to the electrons by linear response in PBEsol, with spin–orbit coupling, and then the Boltzmann equation, whose result our own script scales to the converged plasma energy", "program": "dft", "known_error": "In our tests on 16 heavy metals it gave 0.6 to 1.3 times the measured resistivities, and typically 0.85 times."}, "notes": ["The mesh of phonons stands for a supercell 11 Å wide. The electrons' smearing of 0.4 eV, with which the phonons were calculated, can hide a weak charge-density wave. For the sums over the Fermi surface, the phonons and their coupling were interpolated onto a much denser mesh.", "The resistivity that is given without an axis is the inverse of the conductivity's mean over directions, the mean free path is a mean too, and the plasma energy a root mean square.", "In our tests on 19 superconductors, which were without spin–orbit coupling, λ in PBEsol missed the value inferred from experiment by a factor of 1.4 on average.", "It's in PBEsol since we don't run r²SCAN's linear response with spin–orbit coupling."], "caution": "Some of these results are doubtful; see the notes after them.", "structure": {"cell": {"a": 14.673, "b": 3.518, "c": 12.294, "beta": 123.47}, "sites": [["Ta", "4i", 0.0835, 0, 0.1448], ["Ta", "4i", 0.2721, 0, 0.6117], ["Te", "4i", 0.0695, 0, 0.361], ["Te", "4i", 0.3104, 0, 0.2878], ["Te", "4i", 0.3968, 0, 0.0277]], "relaxed_in": "r²SCAN+rVV10", "starting_structure": "a measured one from the Crystallography Open Database"}, "values": {"resistivity_300K_microohm_cm": 170, "principal_resistivity_300K_microohm_cm": [100, 190, 380], "directions_of_principal_resistivity": ["along b", "at 9° to c", "at 43° to a"], "resistivity_rise_300K_percent_per_K": 0.35, "resistivity_77K_microohm_cm": 33, "resistivity_of_8nm_wire_along_best_of_three_axes_300K_microohm_cm": 130, "current_weighted_mean_free_path_300K_nm": 3.2, "drude_lifetime_300K_fs": 11, "electronic_thermal_conductivity_by_wiedemann_franz_300K_W_per_m_K": 4.4, "plasma_energy_eV": 1.7, "principal_plasma_energy_eV": [1.1, 1.6, 2.1], "directions_of_principal_plasma_energy": ["at 41° to a", "at 7° to c", "along b"], "root_mean_square_fermi_speed_1e6_m_per_s": 0.26, "states_of_both_spins_at_fermi_level_per_eV_per_atom": 0.41, "electron_phonon_coupling_lambda": 0.43, "transport_electron_phonon_coupling": 0.41, "phonon_energy_below_which_half_of_the_transport_coupling_lies_meV": 10, "phonon_energy_below_which_half_of_the_resistivity_at_77K_lies_meV": 9.9}, "ground_state": {"method": "r²SCAN+rVV10", "program": "dft", "energy_above_hull_meV_per_atom": 0, "magnetic_order": "none"}, "notes_on_the_results": {"notes": ["The values aren't for the structure given, but for the one to which it relaxes again in PBEsol without dispersion forces or spin–orbit coupling, where its volume is 2.8% smaller.", "In μΩ cm, the resistivity is 1207 times the transport coupling, λ_tr, over the square of the plasma energy in eV, times 0.98 for how fully 300 K excites the phonons, and times 0.96 for the rest: the current favours the states that scatter least, and the bands change within kT of the Fermi level. The rise with temperature and the value at 77 K are by Ziman's formula, which at 77 K lay 10 to 80% above the full Boltzmann equation in our tests.", "The wire is a square one along b, the best of three directions at right angles, whose walls scatter every electron diffusely. Wires in other directions may differ: in our two tests on cubic metals, they gave up to 7% more in NiAl, and about twice as much in ReO₃.", "The mean free path isn't scaled to the converged plasma energy, and its convergence with the mesh for the Fermi surface wasn't checked. With an eighth of the points on the mesh for the Fermi surface, the resistivity comes out within 1%, and the wire's differs by under 1%. The full mesh's density of states is within 3% of the converged one. The phonons' own mesh wasn't refined. The phonons were calculated directly at none of the wavevectors that would double the primitive cell, so an instability there could be missed.", "The remaining notes are on the crystal's structure and ground state.", "Learned potentials relaxed some other structures of this formula and put them higher, and DFT didn't calculate them, so one may still be lower."]}, "run_times": {"this_property": ["PBEsol single point (10 atoms, 48 k-points): 8 s on 4 vCPUs (AMD EPYC).", "PBEsol relaxation, 2 runs (10 atoms): 15 s (144 k-points, 9 steps) and 19 s (400 k-points, 4 steps) on 16 vCPUs (AMD EPYC).", "PBEsol+SOC DFPT electron–phonon coupling with its ground state, Boltzmann resistivity and Eliashberg equations (10 atoms, 135 k-points, 5-point q-mesh, 2,560-point fine k- and q-mesh): 8.6 h on 60 vCPUs (Intel Xeon).", "Together these used 515 vCPU-hours."]}}